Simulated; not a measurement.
{"formula": "NdTeCl", "space_group": "P4/nmm", "property": "phonon spectrum", "method": {"name": "harmonic phonons by finite displacements in r²SCAN+rVV10", "program": "Our DFT code for the forces and phonopy 4.13 for the interpolation, with our own scripts for the force constants and sums", "known_error": "In our tests of r²SCAN on insulators without moments, the highest optical frequency at Γ, without any longitudinal shift, was typically 1.3% from the measured one (91 crystals) and the entropy at 298 K 1.2% (62), with nine in ten within about 6 and 4%, but one soft polar mode was 30% too low."}, "notes": ["The force constants are from frozen waves at 8 distinct wavevectors, on a superlattice that is at least 12 Å across.", "The LO–TO splitting is from Born charges and ε∞ found by perturbation theory in our DFT code with r²SCAN.", "The sums over the modes are given whether or not the crystal survives to each temperature, and leave out anharmonicity and thermal expansion.", "The sums also lack the part of the 4f electrons that are held in the core.", "An instability between the calculated wavevectors could be missed, as could a weak one to a uniform strain.", "The Debye temperature is that of a Debye spectrum with the same mean frequency, and can lie far from the usual one, which rests on the sound waves.", "The dispersion's lines are in the reciprocal axes of the conventional cell, and run from Γ up to the wave that doubles the primitive cell. A point with * is interpolated, which is least sure for the lowest branches, and can make a real mode imaginary. At ζ = 0 the longitudinal modes have their shift for that direction.", "Our tests of these vibrations against measurement had no crystal with a partly filled 4f shell in the core.", "The values leave out spin–orbit coupling.", "The remaining notes are on the crystal's structure and ground state.", "Nd is calculated as trivalent, with its 4f electrons held in the core, so their moment and levels are left out. Its PAW file is pslibrary's, regenerated with an added f projector that was set by agreement with VASP.", "With spin–orbit coupling a gap in r²SCAN+rVV10 is usually too narrow, so it needn't be nearer the real one than the gap without.", "The ground state's values with spin–orbit coupling are our DFT code's without it, plus the changes that VASP finds in r²SCAN, since our DFT code can't add it with our PAW files that hold 4f electrons in the core."], "caution": "The crystal's structure or ground state is in some doubt; see the notes after the results.", "values": {"has_imaginary_modes": false, "highest_frequency_cm-1": 275, "optical_frequencies_at_gamma_cm-1": [67, 67, 99, 99, 114, 114, 120, 135, 143, 149, 149, 159, 208, 259, 259], "frequencies_at_zone_boundary_cm-1": {"Z": [42, 42, 44, 44, 81, 91, 107, 107, 112, 112, 121, 148, 148, 160, 167, 250, 258, 258], "M": [70, 70, 80, 80, 101, 101, 103, 103, 105, 105, 127, 127, 127, 127, 179, 179, 275, 275], "R": [75, 75, 81, 81, 94, 94, 94, 94, 132, 132, 138, 138, 185, 185, 214, 214, 217, 217], "A": [77, 77, 81, 81, 82, 82, 104, 104, 117, 117, 123, 123, 129, 129, 179, 179, 273, 273], "X": [80, 80, 81, 81, 95, 95, 102, 102, 121, 121, 139, 139, 184, 184, 215, 215, 219, 219]}, "dispersion_cm-1": {"(ζ, 0, 0)": {"ζ = 0": [0, 0, 0, 67, 67, 99, 112, 114, 114, 120, 135, 143, 149, 159, 189, 208, 259, 259], "ζ = 1/8*": [21, 25, 37, 69, 75, 99, 111, 113, 116, 122, 134, 140, 154, 161, 189, 206, 256, 256], "ζ = 1/4*": [42, 48, 70, 74, 91, 99, 108, 109, 118, 120, 133, 140, 167, 170, 192, 200, 248, 248], "ζ = 3/8*": [62, 67, 80, 92, 96, 99, 101, 101, 116, 124, 133, 142, 175, 192, 192, 202, 234, 235], "ζ = 1/2": [80, 80, 81, 81, 95, 95, 102, 102, 121, 121, 139, 139, 184, 184, 215, 215, 219, 219]}, "(ζ, ζ, 0)": {"ζ = 0": [0, 0, 0, 67, 67, 99, 112, 114, 114, 120, 135, 143, 149, 159, 189, 208, 259, 259], "ζ = 1/8*": [25, 29, 55, 73, 78, 98, 112, 113, 116, 124, 134, 141, 145, 163, 197, 204, 245, 261], "ζ = 1/4": [46, 55, 87, 93, 95, 97, 104, 105, 114, 121, 130, 134, 140, 170, 194, 205, 232, 267], "ζ = 3/8*": [62, 72, 84, 88, 97, 98, 102, 105, 118, 119, 125, 127, 131, 144, 176, 184, 264, 273], "ζ = 1/2": [70, 70, 80, 80, 101, 101, 103, 103, 105, 105, 127, 127, 127, 127, 179, 179, 275, 275]}, "(0, 0, ζ)": {"ζ = 0": [0, 0, 0, 67, 67, 99, 99, 114, 114, 120, 143, 149, 149, 153, 159, 249, 259, 259], "ζ = 1/8*": [11, 11, 22, 65, 65, 100, 100, 114, 114, 120, 135, 149, 149, 158, 159, 249, 258, 258], "ζ = 1/4*": [23, 23, 44, 60, 60, 103, 103, 114, 114, 120, 122, 148, 148, 159, 163, 250, 258, 258], "ζ = 3/8*": [33, 33, 52, 52, 66, 106, 106, 106, 112, 112, 121, 148, 148, 160, 166, 250, 258, 258], "ζ = 1/2": [42, 42, 44, 44, 81, 91, 107, 107, 112, 112, 121, 148, 148, 160, 167, 250, 258, 258]}}, "density_of_states": {"bin_width_cm-1": 20, "percent_of_modes": [0, 1, 4, 12, 16, 17, 16, 5, 7, 7, 3, 3, 5, 3]}, "mean_frequency_cm-1": 133, "mean_frequency_by_element_cm-1": {"Nd": 103, "Te": 103, "Cl": 193}, "debye_temperature_of_the_mean_frequency_K": 255, "widest_gap_cm-1": 0, "zero_point_energy_meV_per_atom": 24.7, "vibrational_free_energy_meV_per_atom": {"50 K": 24, "100 K": 19, "200 K": -5, "298 K": -40, "600 K": -192, "1000 K": -452}, "vibrational_entropy_J_per_K_mol_atoms": {"50 K": 5.0, "100 K": 15.0, "200 K": 29.6, "298 K": 38.9, "600 K": 56.0, "1000 K": 68.7}, "isochoric_heat_capacity_J_per_K_mol_atoms": {"50 K": 10.0, "100 K": 18.4, "200 K": 22.9, "298 K": 24.0, "600 K": 24.7, "1000 K": 24.9}, "isochoric_specific_heat_at_298_K_J_per_g_K": 0.234, "mean_on_site_force_constant_N_per_m": {"Nd": 99, "Te": 85, "Cl": 83}, "rms_displacement_along_one_axis_at_298_K_Å": {"Nd": 0.087, "Te": 0.089, "Cl": 0.096}, "rms_displacement_along_one_axis_at_0_K_Å": {"Nd": 0.036, "Te": 0.038, "Cl": 0.053}, "rms_displacement_by_axis_at_298_K_Å": {"Nd": {"c": 0.086, "perpendicular to c": 0.088}, "Te": {"c": 0.084, "perpendicular to c": 0.091}, "Cl": {"c": 0.098, "perpendicular to c": 0.094}}}, "structure": {"origin_choice": 2, "cell": {"a": 4.453, "c": 8.188}, "sites": [["Nd", "2c", 0.25, 0.25, 0.2393], ["Te", "2c", 0.25, 0.25, 0.6357], ["Cl", "2a", 0.75, 0.25, 0]], "relaxed_in": "r²SCAN+rVV10", "starting_structure": "a calculated one from the Materials Project"}, "ground_state": {"method": "r²SCAN+rVV10", "program": "our DFT code", "energy_above_hull_meV_per_atom": 0, "magnetic_order_without_4f_moments": "none"}, "notes_on_the_results": {"notes": ["The optical frequencies at Γ are without the shift of the longitudinal modes, which takes none above the highest.", "The zone's boundary is listed only where a wave doubles the cell. The softest mode there has 59% of its kinetic energy on Te and 41% on Nd, and moves the atoms mostly perpendicular to c. Te moves furthest.", "The spectrum has no gap wider than 6 cm⁻¹.", "The remaining notes are on the crystal's structure and ground state.", "The ground state's band edges weren't searched for again with spin–orbit coupling, so its gap with that may be too wide.", "At its size, the gap in r²SCAN+rVV10 is typically 20 to 40% too narrow, by our tests, and can be under half the real one."]}, "run_times": {"this_property": ["Our DFT code, r²SCAN+rVV10 single point (6 atoms, 512 k-points): 18 s on 4 vCPUs (AMD EPYC).", "Our DFT code, r²SCAN+rVV10 single point, 25 runs: from 20 s (6 atoms, 512 k-points) to 97 s (24 atoms, 128 k-points) on 16 vCPUs (AMD EPYC), summing to 20 min.", "Our DFT code, r²SCAN DFPT permittivity and Born charges with their ground state (6 atoms, 216 k-points, 288-point k-mesh for the field's response in a reduced basis, 1,440-point k-mesh for the sum of the electric susceptibility): 92 s on 16 vCPUs (AMD EPYC).", "phonopy, phonon spectrum and thermal properties from given force constants (6 atoms): 2 s on 4 vCPUs (AMD EPYC).", "phonopy, phonon density of states from given force constants (6 atoms): 2 s on 4 vCPUs (AMD EPYC).", "phonopy, phonon dispersion from given force constants (6 atoms): 2 s on 4 vCPUs (AMD EPYC).", "Together these used 5.8 vCPU-hours."]}}